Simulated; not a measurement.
{"material": "amorphous SiO₂/largely crystalline HfO₂ with an oxide layer of 75% Ba and 25% Y", "family": "dipole layers between amorphous silica and largely crystalline hafnia", "design": {"dopant": "Ba", "codopant": "Y", "share": 25}, "added_cations_1e14_per_cm2": {"Ba": 5.44, "Y": 1.81}, "method": "Learned potentials made this structure. NEP89 quenched the two films, and PET-MAD relaxed them, and then, with every mass set to 25 u, melted the middle of the stack at 5000 K, held it at 3200 K for 4.5 ps, cooled it to 1400 K in 9 ps and then to 100 K, and relaxed it. r²SCAN at 500 eV (PAW, Γ point, dipole correction) then relaxed it for up to 12 steps, towards 0.12 eV/Å. Atoms tagged 0 stayed where the potentials put them, and those tagged 2 moved as one body. The undoped stacks' and crystalline oxides' values were calculated beforehand in the DFT code, with the same PAW files. A threshold shift is the vacuum step of a blank, which is the same stack with a layer of HfO₂, less this stack's.", "check_against_measurements": "This method missed its check: for six elements, differences between mean shifts were 0.32 V off, where 0.25 was allowed and predicting no change gives 0.44. That supports a large change's direction, and not its size. The other quantities are unchecked. No measured shift was compared for Ba. Measured with Y alone, in other stacks: −0.14 V for 0.1 nm of its oxide, and −0.22 V for 0.7 nm (Zheng et al., IEEE Transactions on Electron Devices, 2022).", "limits": "There is no silicon channel, gate metal or fixed charge, and the layer was put at the interface by hand. The potentials have no explicit long-range electrostatics. PET-MAD's energies favour large dipoles more than r²SCAN's do, so it probably exaggerates differences between layers. The slab's free faces can set its gap. The melt's height is fixed by an assumed volume for each oxide, which the added thickness mostly repeats.", "note": "This is one small glass. Its step scatters from glass to glass by 0.6 to 1.2 V, depending on the layer, so only the mean of many is a prediction. A state's shares are as the DFT code divides it among the atoms, and another division would give other shares.", "zero_of_the_shifts": "The blank only adds HfO₂ to HfO₂, which should shift nothing, yet its vacuum step lies 0.26 ± 0.05 V from that of the stack with no layer, for an unknown cause. So the zero of these shifts is unsure by about that much, and those from the blank were mostly more negative than the measured ones.", "threshold_shift_of_all_cells_V": {"mean": -1.22, "standard_error": 0.086, "cells": 128, "mean_from_the_stack_with_no_layer": -0.955}, "r2SCAN": {"vacuum_step_hafnia_less_silica_eV": -0.879, "slab_gap_eV": 4.276, "highest_filled_state_shares": {"O": 0.96, "Si": 0.0, "Hf": 0.04, "Y": 0.0, "Ba": 0.0}, "lowest_empty_state_shares": {"O": 0.42, "Si": 0.0, "Hf": 0.57, "Y": 0.0, "Ba": 0.0}, "threshold_shift_V": -0.397, "largest_force_left_eV_per_angstrom": 0.645, "dopants": {"Ba": {"effective_coordination_number": 5.56, "oxygen_bond_angstrom": 2.722, "share_of_its_oxygens_on_Si": 0.77, "share_of_its_oxygens_on_Hf": 0.35}, "Y": {"effective_coordination_number": 5.56, "oxygen_bond_angstrom": 2.282, "share_of_its_oxygens_on_Si": 0.3, "share_of_its_oxygens_on_Hf": 0.7}}, "Si_O_Si_bridges": 40, "oxygens_on_one_Si": 16, "O_O_bonds": 0}, "structure_from_the_learned_potentials": {"cell_angstrom": [10.5, 10.5, 30.0], "elements": "O O O O O O Si O Si Si Si O O O O O Si Si Si O O O O O O Si Si Si O O O Si O O O O Si O O O O Si O O O O Si Si O O Si Si O O Si O O O O O Si Si Si Si O O O Si O O O Si O O Hf O O Hf Hf Hf O O O Hf O O O O Hf O O O Hf O O Hf O O O O Hf O Hf O O Hf O O O O O O Hf Hf Hf O Hf Hf O O O Hf Hf O Hf O O O Hf O Hf O O O O O O O O Hf Hf O O Hf O Y Ba O O Ba Ba Ba O O O Ba O O Y O Ba", "tags": "01000110010010111010110110011101111010000110111101110000110000011010101022221112112112212212212122211122122221112211111112221112121121212122221111111111111111111", "positions_angstrom": [[2.609, 7.785, 8.447], [7.219, 5.305, 12.466], [5.663, 5.964, 8.664], [4.306, 8.141, 6.499], [8.296, 1.01, 6.335], [4.448, 5.609, 13.998], [1.356, 1.72, 17.255], [8.242, 5.737, 7.659], [5.286, 4.387, 8.598], [4.182, 9.465, 15.824], [10.488, 8.053, 6.613], [6.395, 3.799, 7.588], [3.612, 2.729, 11.982], [2.153, 3.563, 5.879], [5.382, 3.762, 10.075], [1.095, 9.102, 10.04], [2.364, 3.839, 11.811], [8.825, 5.439, 6.172], [1.252, 7.641, 9.282], [3.838, 4.085, 7.936], [4.919, 1.236, 10.383], [3.174, 5.237, 11.693], [0.274, 1.742, 6.168], [8.625, 3.277, 13.304], [0.612, 8.722, 13.709], [6.728, 1.001, 6.665], [0.624, 3.317, 6.413], [2.038, 8.18, 14.141], [7.5, 6.675, 10.07], [9.066, 9.328, 10.229], [6.477, 1.127, 8.293], [5.727, 0.207, 9.444], [1.488, 3.624, 13.13], [6.652, 9.92, 10.486], [6.213, 2.785, 12.263], [6.797, 8.0, 7.683], [0.612, 4.492, 9.486], [1.538, 8.068, 6.095], [9.853, 0.628, 8.363], [2.889, 5.972, 6.423], [6.051, 10.086, 6.242], [3.943, 6.293, 12.647], [0.098, 0.92, 10.846], [4.785, 4.361, 5.519], [1.872, 7.079, 15.362], [1.693, 3.615, 10.36], [5.006, 2.636, 11.179], [10.374, 10.234, 9.824], [9.567, 6.902, 5.875], [9.672, 4.411, 10.12], [7.942, 9.444, 11.38], [6.831, 6.628, 11.567], [9.976, 4.324, 5.843], [4.895, 9.647, 8.563], [7.15, 6.618, 8.476], [6.222, 2.207, 5.682], [2.848, 7.462, 12.903], [1.145, 6.078, 9.721], [7.487, 4.775, 5.41], [0.604, 3.731, 7.967], [3.409, 4.463, 6.402], [5.507, 8.925, 7.245], [6.265, 3.812, 5.968], [7.117, 3.798, 13.272], [5.234, 6.857, 11.756], [0.049, 7.833, 8.264], [10.388, 2.456, 17.143], [2.859, 7.511, 6.863], [3.54, 9.337, 17.299], [9.984, 9.557, 6.264], [7.75, 6.719, 15.365], [9.77, 0.587, 6.756], [8.85, 3.637, 22.576], [1.857, 8.888, 22.583], [7.1, 10.301, 23.062], [3.6, 1.242, 24.591], [1.374, 5.274, 18.885], [1.432, 6.75, 17.26], [1.987, 1.275, 20.527], [5.352, 2.389, 24.164], [6.342, 6.198, 17.887], [7.195, 2.875, 20.425], [3.605, 8.933, 24.542], [10.299, 9.553, 19.186], [8.485, 8.447, 19.544], [1.853, 6.166, 22.774], [7.103, 6.492, 24.586], [1.311, 0.648, 18.603], [7.102, 5.051, 23.06], [1.852, 3.638, 22.579], [3.362, 2.677, 20.264], [5.355, 3.635, 22.578], [3.601, 10.301, 23.065], [7.26, 5.699, 20.961], [8.852, 8.886, 22.58], [6.969, 4.751, 19.218], [0.103, 6.492, 24.588], [5.35, 0.914, 22.776], [7.102, 1.243, 24.586], [7.051, 0.324, 20.971], [10.104, 4.095, 18.307], [2.412, 2.922, 17.695], [8.851, 2.389, 24.162], [3.603, 3.684, 24.536], [6.41, 3.797, 14.741], [1.854, 7.637, 24.166], [1.852, 0.916, 22.775], [0.101, 1.244, 24.589], [3.604, 6.49, 24.587], [3.568, 0.248, 20.919], [0.051, 5.568, 21.062], [2.535, 7.574, 18.957], [0.102, 10.303, 23.064], [3.602, 5.051, 23.06], [8.99, 6.868, 20.757], [0.125, 0.262, 20.956], [5.374, 1.877, 20.404], [3.325, 4.287, 18.922], [10.314, 2.871, 19.96], [0.279, 8.044, 20.448], [8.141, 3.712, 17.96], [5.353, 7.638, 24.162], [1.852, 2.389, 24.164], [0.101, 8.934, 24.54], [6.914, 9.775, 19.126], [3.628, 5.772, 17.423], [3.386, 5.383, 20.715], [8.852, 0.913, 22.774], [1.752, 6.563, 20.549], [5.35, 8.886, 22.577], [4.399, 7.674, 18.055], [8.936, 5.824, 19.022], [5.353, 6.163, 22.772], [0.083, 8.256, 17.62], [7.099, 8.934, 24.536], [5.258, 3.701, 18.957], [7.102, 3.685, 24.538], [5.533, 8.433, 19.41], [0.099, 3.685, 24.535], [0.102, 5.053, 23.061], [8.853, 7.638, 24.165], [8.853, 6.165, 22.774], [5.053, 8.002, 15.934], [8.84, 1.728, 20.678], [5.137, 0.219, 15.459], [5.805, 5.822, 15.671], [0.236, 0.747, 13.402], [5.779, 0.947, 18.749], [7.542, 9.367, 17.215], [10.125, 5.444, 13.93], [3.658, 2.506, 14.804], [7.444, 1.702, 16.713], [3.077, 9.357, 14.627], [1.754, 1.163, 15.82], [8.257, 10.45, 12.572], [8.523, 2.412, 10.487], [7.56, 8.0, 12.146], [10.4, 5.545, 16.744], [8.462, 7.259, 17.337], [8.833, 0.536, 19.03], [7.146, 9.112, 14.585]]}, "structure_after_r2SCAN": {"cell_angstrom": [10.5, 10.5, 30.0], "elements": "O O O O O O Si O Si Si Si O O O O O Si Si Si O O O O O O Si Si Si O O O Si O O O O Si O O O O Si O O O O Si Si O O Si Si O O Si O O O O O Si Si Si Si O O O Si O O O Si O O Hf O O Hf Hf Hf O O O Hf O O O O Hf O O O Hf O O Hf O O O O Hf O Hf O O Hf O O O O O O Hf Hf Hf O Hf Hf O O O Hf Hf O Hf O O O Hf O Hf O O O O O O O O Hf Hf O O Hf O Y Ba O O Ba Ba Ba O O O Ba O O Y O Ba", "tags": "01000110010010111010110110011101111010000110111101110000110000011010101022221112112112212212212122211122122221112211111112221112121121212122221111111111111111111", "positions_angstrom": [[2.609, 7.785, 8.447], [7.219, 5.462, 12.341], [5.663, 5.964, 8.664], [4.306, 8.141, 6.499], [8.296, 1.01, 6.335], [4.317, 5.959, 13.714], [1.192, 2.552, 16.824], [8.242, 5.737, 7.659], [5.286, 4.387, 8.598], [3.633, 9.876, 15.156], [10.488, 8.053, 6.613], [6.395, 3.799, 7.588], [3.581, 2.829, 11.902], [2.153, 3.563, 5.879], [5.452, 3.692, 10.029], [1.178, 9.19, 9.962], [2.498, 4.1, 11.619], [8.825, 5.439, 6.172], [1.255, 7.684, 9.288], [3.838, 4.085, 7.936], [5.011, 1.195, 10.486], [3.539, 5.322, 11.24], [0.274, 1.742, 6.168], [8.504, 3.428, 13.462], [0.352, 8.6, 13.023], [6.728, 1.001, 6.665], [0.624, 3.317, 6.413], [1.845, 8.294, 13.466], [7.581, 6.765, 10.021], [9.184, 9.364, 10.158], [6.477, 1.127, 8.293], [5.754, 0.193, 9.448], [1.636, 4.255, 12.952], [6.723, 9.858, 10.402], [6.172, 2.912, 12.315], [6.797, 8.0, 7.683], [0.601, 4.53, 9.463], [1.538, 8.068, 6.095], [9.853, 0.628, 8.363], [2.889, 5.972, 6.423], [6.051, 10.086, 6.242], [3.978, 6.523, 12.265], [0.185, 1.028, 10.754], [4.785, 4.361, 5.519], [1.789, 7.374, 14.812], [1.753, 3.69, 10.255], [5.015, 2.656, 11.19], [10.461, 10.309, 9.777], [9.567, 6.902, 5.875], [9.678, 4.406, 10.124], [8.074, 9.533, 11.286], [6.919, 6.836, 11.501], [9.976, 4.324, 5.843], [4.895, 9.647, 8.563], [7.15, 6.618, 8.476], [6.222, 2.207, 5.682], [2.74, 7.583, 12.299], [1.102, 6.13, 9.757], [7.487, 4.775, 5.41], [0.604, 3.731, 7.967], [3.409, 4.463, 6.402], [5.507, 8.925, 7.245], [6.265, 3.812, 5.968], [7.049, 4.04, 13.225], [5.343, 7.198, 11.598], [0.049, 7.833, 8.264], [10.316, 3.441, 16.677], [2.859, 7.511, 6.863], [2.796, 9.532, 16.505], [9.984, 9.557, 6.264], [7.466, 7.471, 14.962], [9.77, 0.587, 6.756], [8.661, 4.456, 22.044], [1.668, 9.707, 22.051], [6.911, 11.121, 22.53], [3.411, 2.061, 24.058], [1.236, 6.16, 18.357], [1.35, 7.676, 16.754], [1.826, 2.088, 20.064], [5.163, 3.208, 23.632], [6.133, 7.09, 17.479], [7.066, 3.76, 19.904], [3.417, 9.752, 24.01], [10.122, 10.407, 18.666], [8.3, 9.349, 19.003], [1.664, 6.985, 22.242], [6.914, 7.312, 24.054], [1.118, 1.501, 18.147], [6.913, 5.87, 22.528], [1.664, 4.457, 22.047], [3.215, 3.458, 19.778], [5.166, 4.454, 22.046], [3.412, 11.12, 22.533], [7.071, 6.586, 20.452], [8.663, 9.705, 22.048], [6.817, 5.6, 18.735], [-0.085, 7.311, 24.056], [5.162, 1.733, 22.244], [6.914, 2.062, 24.054], [6.874, 1.198, 20.401], [9.94, 5.068, 17.866], [2.348, 3.678, 17.184], [8.662, 3.208, 23.629], [3.414, 4.503, 24.004], [6.27, 4.286, 14.631], [1.665, 8.456, 23.634], [1.664, 1.735, 22.243], [-0.087, 2.063, 24.056], [3.415, 7.31, 24.054], [3.339, 0.992, 20.404], [-0.146, 6.432, 20.53], [2.49, 8.338, 18.563], [-0.087, 11.122, 22.532], [3.414, 5.87, 22.528], [8.797, 7.772, 20.26], [-0.085, 1.106, 20.443], [5.257, 2.754, 19.853], [3.14, 5.089, 18.484], [10.133, 3.757, 19.462], [0.106, 8.893, 19.905], [7.993, 4.636, 17.417], [5.164, 8.457, 23.63], [1.663, 3.208, 23.632], [-0.088, 9.753, 24.007], [6.768, 10.728, 18.472], [3.547, 6.484, 16.99], [3.169, 6.162, 20.269], [8.663, 1.732, 22.242], [1.576, 7.417, 20.084], [5.162, 9.705, 22.045], [4.27, 8.362, 17.548], [8.74, 6.728, 18.539], [5.164, 6.982, 22.239], [-0.045, 9.158, 17.081], [6.911, 9.754, 24.004], [5.088, 4.586, 18.538], [6.913, 4.505, 24.006], [5.333, 9.463, 18.724], [-0.09, 4.504, 24.003], [-0.087, 5.872, 22.529], [8.664, 8.457, 23.633], [8.664, 6.984, 22.242], [4.753, 8.615, 15.418], [8.689, 2.58, 20.163], [4.464, 0.724, 14.935], [5.669, 6.42, 15.338], [0.388, 0.783, 13.246], [5.633, 1.89, 18.165], [7.453, 10.257, 16.593], [10.069, 5.887, 13.612], [3.576, 3.247, 14.737], [7.862, 2.569, 16.063], [2.665, 9.67, 13.842], [1.497, 1.812, 15.452], [8.333, 10.697, 12.342], [8.493, 2.412, 10.456], [7.739, 8.132, 12.106], [10.194, 6.517, 16.312], [8.356, 8.102, 16.798], [8.692, 1.435, 18.471], [6.649, 9.883, 14.16]]}, "run_times": ["melt and quench of 2 cells with the learned potential PET-MAD, 64 runs (161 atoms): 1,936 to 6,638 s each on 4 vCPUs (AMD EPYC, Intel Xeon).", "r²SCAN relaxation, 128 runs (161 atoms): 107 to 960 s each on 16 vCPUs (AMD EPYC, Intel Xeon).", "HSE06 single point, 4 runs (161 atoms): 423 to 945 s each on 16 vCPUs (AMD EPYC, Intel Xeon)."]}